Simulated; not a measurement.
{"material": "PbI₂ on Mo₀.₅W₀.₅Te₂", "family": "stacked monolayers of unlike semiconductors", "design": {"first": "Mo0.5W0.5Te2", "second": "PbI2"}, "what": "The band offsets of one monolayer on another. The barrier for an electron is the second sheet's conduction edge less the first's, and for a hole the first's valence edge less the second's. Where a sheet's two faces are of different elements, the one named last faces the other sheet. A polar sheet's free structure may be given either way up. No sheet's stability was tested. Structures are Cartesian, in Å.", "method": "The programs are VASP 6.6.1 (our patched build r9) and our DFT code, both without spin polarisation. Each free sheet is relaxed in r²SCAN+rVV10 in VASP, within its structure type, after a rough relaxation in PBEsol. Its band edges against the vacuum are from HSE06 in VASP, plus a shift by spin–orbit coupling. Its r²SCAN edges, which are given for comparison, are also VASP's, without the coupling. For Mo₀.₅W₀.₅Te₂, the spin–orbit shift is from r²SCAN in VASP. For PbI₂, the spin–orbit shift is the difference between HSE06's bands with and without the coupling, in our DFT code. That sheet's bands are then interpolated onto a finer k-mesh, with the help of r²SCAN's bands with the coupling, also from our DFT code. A slightly strained common cell gives the spacing, the binding and the dipole that joining makes, which is added to the offsets. The stack is relaxed in r²SCAN+rVV10 in VASP, with no dipole correction. Its binding and dipole are from single points in r²SCAN+rVV10 in our DFT code, with a dipole correction and without spin–orbit coupling. The common cell stands for a twisted or incommensurate stack, on which the spacing and binding depend. The sheets' mixing of states and screening of each other are left out, as are excitons, and an alloy is one ordered cell. The check against measurements used only VASP, with spin–orbit shifts from r²SCAN, so the steps in our DFT code are untested against measurement.", "check_against_measurements": {"summary": "No barrier for electrons was scored against a measurement in this family. Five between dichalcogenides of Mo, W or Pt were missed by 0.07 eV on average (Baranowski 2017, Li 2021, Catanzaro 2023, Zhao 2024, Zhang 2025). The one that was found for another sheet, from MoS₂ into BN, is converted from two measurements for holes that disagree (Xing 2020, Huberich 2026), and the calculation is 1.3 eV under their mean. The barrier for holes failed its check, mostly through doubtful measurements that it missed by up to 2.8 eV, as from WSe₂ into SnS₂ (Zribi 2019). It was 0.4 to 0.5 eV too small into BN from three dichalcogenides (Ulstrup 2019, Sushko 2020, Magorrian 2022), and 0.4 too large from MoSe₂ into PbI₂ (Xiao 2020). From WS₂ into GaS it is 0.97 eV, against 0.58 for stoichiometric GaS and 0.92 for a sulphur-poor film (Lu 2021). The least change below is a guess from those misses. No binding energy was checked.", "properties": {"barrier for electrons": {"bar": "unchecked", "least_change_taken_as_resolved": "0.6 eV"}}, "failed": {"barrier for holes": "an error in a change of 1.12 eV, against a bar of 0.35 and 1.07 for predicting no change, mostly through three doubtful measurements among nine"}}, "warnings": ["The telluride alloy is in its prismatic form. Grown crystals with over about 8% of W are distorted semimetals instead (Rhodes et al., arXiv:1610.02480)."], "first": {"name": "Mo0.5W0.5Te2", "formula": "MoWTe4", "structure_type": "trigonal prisms, with the metals ordered in a 2×2 cell", "edges_against_the_facing_vacuum_eV": {"r2SCAN": {"valence": -4.936, "conduction": -3.776}, "HSE06": {"valence": -5.115, "conduction": -3.632}, "HSE06_with_spin_orbit_shift": {"valence": -4.917, "conduction": -3.631}}, "edges_in_this_cell's_zone": ["K", "K"], "gap_eV": 1.286, "least_direct_gap_eV": 1.286, "vacuum_rise_from_far_to_facing_side_eV": 0.0, "before_relaxing": {"symbols": ["Te", "Mo", "Te", "Te", "Mo", "Te", "Te", "W", "Te", "Te", "W", "Te"], "cell": [[7.1788, 0.0, 0.0], [-3.5894, 6.217023, 0.0], [0.0, 0.0, 17.58497]], "positions": [[0.0, 2.072341, 7.0], [0.0, 0.0, 8.792485], [0.0, 2.072341, 10.58497], [-1.7947, 5.180853, 7.0], [-1.7947, 3.108512, 8.792485], [-1.7947, 5.180853, 10.58497], [3.5894, 2.072341, 7.0], [3.5894, 0.0, 8.792485], [3.5894, 2.072341, 10.58497], [1.7947, 5.180853, 7.0], [1.7947, 3.108512, 8.792485], [1.7947, 5.180853, 10.58497]]}, "relaxed": {"symbols": ["Te", "Mo", "Te", "Te", "Mo", "Te", "Te", "W", "Te", "Te", "W", "Te"], "cell": [[7.086138, -5.8e-05, 0.0], [-3.543119, 6.136863, 0.0], [0.0, 0.0, 17.595592]], "positions": [[-0.000896, 2.045103, 7.0], [0.002971, 0.001715, 8.797796], [-0.000896, 2.045103, 10.595592], [-1.772456, 5.113535, 7.0], [-1.768588, 3.070147, 8.797796], [-1.772456, 5.113535, 10.595592], [3.544124, 2.046201, 7.002349], [-0.003405, 6.134897, 8.797796], [3.544124, 2.046201, 10.593243], [1.772564, 5.114632, 7.002349], [1.768154, 3.066465, 8.797796], [1.772564, 5.114632, 10.593243]]}}, "second": {"name": "PbI2", "formula": "PbI2", "structure_type": "octahedra, like CdI₂", "edges_against_the_facing_vacuum_eV": {"r2SCAN": {"valence": -6.648, "conduction": -3.652}, "HSE06": {"valence": -6.923, "conduction": -3.611}, "HSE06_with_spin_orbit_shift": {"valence": -6.747, "conduction": -4.297}}, "edges_in_this_cell's_zone": ["0.29 Å⁻¹ from Γ", "Γ"], "gap_eV": 2.45, "least_direct_gap_eV": 2.702, "vacuum_rise_from_far_to_facing_side_eV": 0.0, "before_relaxing": {"symbols": ["I", "Pb", "I"], "cell": [[4.4902, 0.0, 0.0], [-2.2451, 3.888627, 0.0], [0.0, 0.0, 17.543427]], "positions": [[0.0, 2.592418, 7.0], [0.0, 0.0, 8.771713], [2.2451, 1.296209, 10.543427]]}, "relaxed": {"symbols": ["I", "Pb", "I"], "cell": [[4.564774, 0.0, 0.0], [-2.282387, 3.95321, 0.0], [0.0, 0.0, 17.767776]], "positions": [[-0.0, 2.635473, 7.0], [-0.0, 0.0, 8.883888], [2.282387, 1.317737, 10.767776]]}}, "alignment": "type II, with electrons in PbI₂ and holes in Mo₀.₅W₀.₅Te₂, 0.59 eV apart", "barriers_from_first_into_second_eV": {"electron": -0.693, "hole": 1.857}, "stack": {"principal_strains": [[-0.013, -0.013], [0.0135, 0.0135]], "spacing_A": 3.86, "rigid_binding_meV_per_A2": 11.58, "rise_of_second_sheet_by_the_dipole_eV": -0.027, "before_relaxing": {"symbols": ["Te", "Mo", "Te", "Te", "Mo", "Te", "Te", "W", "Te", "Te", "W", "Te", "Te", "Mo", "Te", "Te", "Mo", "Te", "Te", "W", "Te", "Te", "W", "Te", "Te", "Mo", "Te", "Te", "Mo", "Te", "Te", "W", "Te", "Te", "W", "Te", "Te", "Mo", "Te", "Te", "Mo", "Te", "Te", "W", "Te", "Te", "W", "Te", "Te", "Mo", "Te", "Te", "Mo", "Te", "Te", "W", "Te", "Te", "W", "Te", "Te", "Mo", "Te", "Te", "Mo", "Te", "Te", "W", "Te", "Te", "W", "Te", "Te", "Mo", "Te", "Te", "Mo", "Te", "Te", "W", "Te", "Te", "W", "Te", "I", "Pb", "I", "I", "Pb", "I", "I", "Pb", "I", "I", "Pb", "I", "I", "Pb", "I", "I", "Pb", "I", "I", "Pb", "I", "I", "Pb", "I", "I", "Pb", "I", "I", "Pb", "I", "I", "Pb", "I", "I", "Pb", "I", "I", "Pb", "I", "I", "Pb", "I", "I", "Pb", "I", "I", "Pb", "I"], "cell": [[18.505205, 0.0, 0.0], [9.252661, 16.026122, 0.0], [0.0, 0.0, 24.990368]], "positions": [[19.828034, 12.21019, 7.0], [21.145531, 13.737316, 8.797796], [19.828034, 12.21019, 10.595592], [19.167122, 8.77602, 7.0], [20.484617, 10.303147, 8.797796], [19.167122, 8.77602, 10.595592], [17.182258, 14.500055, 7.002349], [17.187193, 9.157061, 8.797796], [17.182258, 14.500055, 10.593243], [16.521346, 11.065886, 7.002349], [17.848106, 12.59123, 8.797796], [16.521346, 11.065886, 10.593243], [18.506209, 5.341852, 7.0], [19.823705, 6.868978, 8.797796], [18.506209, 5.341852, 10.595592], [17.845296, 1.907682, 7.0], [19.162792, 3.434809, 8.797796], [17.845296, 1.907682, 10.595592], [15.860433, 7.631717, 7.002349], [15.865367, 2.288723, 8.797796], [15.860433, 7.631717, 10.593243], [15.199521, 4.197549, 7.002349], [16.526281, 5.722892, 8.797796], [15.199521, 4.197549, 10.593243], [13.219024, 9.920744, 7.0], [14.536521, 11.44787, 8.797796], [13.219024, 9.920744, 10.595592], [12.558112, 6.486574, 7.0], [13.875607, 8.013701, 8.797796], [12.558112, 6.486574, 10.595592], [10.573248, 12.210609, 7.002349], [10.578183, 6.867615, 8.797796], [10.573248, 12.210609, 10.593243], [9.912336, 8.77644, 7.002349], [11.239096, 10.301784, 8.797796], [9.912336, 8.77644, 10.593243], [11.897199, 3.052406, 7.0], [13.214695, 4.579532, 8.797796], [11.897199, 3.052406, 10.595592], [20.488947, 15.644358, 7.0], [12.553782, 1.145363, 8.797796], [20.488947, 15.644358, 10.595592], [9.251423, 5.342271, 7.002349], [18.509018, 16.025399, 8.797796], [9.251423, 5.342271, 10.593243], [8.590511, 1.908103, 7.002349], [9.917271, 3.433446, 8.797796], [8.590511, 1.908103, 10.593243], [6.610014, 7.631298, 7.0], [7.927511, 9.158424, 8.797796], [6.610014, 7.631298, 10.595592], [5.949102, 4.197128, 7.0], [7.266597, 5.724255, 8.797796], [5.949102, 4.197128, 10.595592], [22.469443, 9.921163, 7.002349], [3.969173, 4.578169, 8.797796], [22.469443, 9.921163, 10.593243], [21.808531, 6.486995, 7.002349], [4.630086, 8.012338, 8.797796], [21.808531, 6.486995, 10.593243], [5.288189, 0.76296, 7.0], [6.605685, 2.290086, 8.797796], [5.288189, 0.76296, 10.595592], [13.879937, 13.354912, 7.0], [15.197433, 14.882039, 8.797796], [13.879937, 13.354912, 10.595592], [2.642413, 3.052826, 7.002349], [11.900008, 13.735953, 8.797796], [2.642413, 3.052826, 10.593243], [11.234162, 15.644778, 7.002349], [3.308261, 1.144, 8.797796], [11.234162, 15.644778, 10.593243], [26.437045, 14.499636, 7.0], [18.50188, 0.00064, 8.797796], [26.437045, 14.499636, 10.595592], [7.270927, 11.065466, 7.0], [8.588423, 12.592593, 8.797796], [7.270927, 11.065466, 10.595592], [14.538607, 0.76338, 7.002349], [23.796203, 11.446507, 8.797796], [14.538607, 0.76338, 10.593243], [23.130356, 13.355332, 7.002349], [24.457117, 14.880676, 8.797796], [23.130356, 13.355332, 10.593243], [9.562641, 10.854081, 17.990368], [7.249496, 12.189591, 16.10648], [7.249486, 9.518571, 14.222592], [14.188942, 10.854081, 17.990368], [11.875797, 12.189591, 16.10648], [11.875788, 9.518571, 14.222592], [18.815244, 10.854081, 17.990368], [16.502098, 12.189591, 16.10648], [16.502089, 9.518571, 14.222592], [23.441545, 10.854081, 17.990368], [21.128399, 12.189591, 16.10648], [21.12839, 9.518571, 14.222592], [7.249476, 6.847551, 17.990368], [4.936331, 8.183061, 16.10648], [4.936321, 5.51204, 14.222592], [11.875777, 6.847551, 17.990368], [9.562632, 8.183061, 16.10648], [9.562622, 5.51204, 14.222592], [16.502078, 6.847551, 17.990368], [14.188933, 8.183061, 16.10648], [14.188923, 5.51204, 14.222592], [21.12838, 6.847551, 17.990368], [18.815234, 8.183061, 16.10648], [18.815225, 5.51204, 14.222592], [4.936311, 2.84102, 17.990368], [2.623165, 4.17653, 16.10648], [2.623156, 1.50551, 14.222592], [9.562612, 2.84102, 17.990368], [7.249466, 4.17653, 16.10648], [7.249457, 1.50551, 14.222592], [14.188913, 2.84102, 17.990368], [11.875768, 4.17653, 16.10648], [11.875758, 1.50551, 14.222592], [18.815214, 2.84102, 17.990368], [16.502069, 4.17653, 16.10648], [16.502059, 1.50551, 14.222592], [11.875807, 14.860612, 17.990368], [0.31, 0.17, 16.10648], [9.562652, 13.525101, 14.222592], [16.502108, 14.860612, 17.990368], [4.936301, 0.17, 16.10648], [14.188953, 13.525101, 14.222592], [21.128409, 14.860612, 17.990368], [9.562602, 0.17, 16.10648], [18.815254, 13.525101, 14.222592], [25.75471, 14.860612, 17.990368], [14.188904, 0.17, 16.10648], [23.441555, 13.525101, 14.222592]]}, "relaxed": {"symbols": ["Te", "Mo", "Te", "Te", "Mo", "Te", "Te", "W", "Te", "Te", "W", "Te", "Te", "Mo", "Te", "Te", "Mo", "Te", "Te", "W", "Te", "Te", "W", "Te", "Te", "Mo", "Te", "Te", "Mo", "Te", "Te", "W", "Te", "Te", "W", "Te", "Te", "Mo", "Te", "Te", "Mo", "Te", "Te", "W", "Te", "Te", "W", "Te", "Te", "Mo", "Te", "Te", "Mo", "Te", "Te", "W", "Te", "Te", "W", "Te", "Te", "Mo", "Te", "Te", "Mo", "Te", "Te", "W", "Te", "Te", "W", "Te", "Te", "Mo", "Te", "Te", "Mo", "Te", "Te", "W", "Te", "Te", "W", "Te", "I", "Pb", "I", "I", "Pb", "I", "I", "Pb", "I", "I", "Pb", "I", "I", "Pb", "I", "I", "Pb", "I", "I", "Pb", "I", "I", "Pb", "I", "I", "Pb", "I", "I", "Pb", "I", "I", "Pb", "I", "I", "Pb", "I", "I", "Pb", "I", "I", "Pb", "I", "I", "Pb", "I", "I", "Pb", "I"], "cell": [[18.505205, 0.0, 0.0], [9.252661, 16.026122, 0.0], [0.0, 0.0, 25.207552]], "positions": [[19.827974, 12.207198, 7.002744], [21.138473, 13.73776, 8.8141], [19.83323, 12.206333, 10.638465], [19.166174, 8.777649, 7.004975], [20.483959, 10.301, 8.821975], [19.165579, 8.773592, 10.643841], [17.181667, 14.500498, 7.006775], [17.186991, 9.157246, 8.824158], [17.176735, 14.502856, 10.637573], [16.524607, 11.066024, 7.007107], [17.85075, 12.594123, 8.821527], [16.519307, 11.073388, 10.632964], [18.506273, 5.34331, 7.000002], [19.824331, 6.873286, 8.816681], [18.503401, 5.339282, 10.614221], [17.845296, 1.904789, 7.001559], [19.164667, 3.431977, 8.810909], [17.854353, 1.909952, 10.633616], [15.858248, 7.635049, 7.006541], [15.866962, 2.285979, 8.821554], [15.857821, 7.628303, 10.63781], [15.196354, 4.194615, 7.006737], [16.519948, 5.723628, 8.813782], [15.201907, 4.193884, 10.634309], [13.219029, 9.917843, 7.001562], [14.53839, 11.445015, 8.810908], [13.228084, 9.92301, 10.63361], [12.560668, 6.486374, 7.003141], [13.875299, 8.012573, 8.820936], [12.55505, 6.488929, 10.640894], [10.570083, 12.20768, 7.006736], [10.580697, 6.87168, 8.816185], [10.57563, 12.20695, 10.634302], [9.909254, 8.778743, 7.008468], [11.240701, 10.299047, 8.821552], [9.909458, 8.774541, 10.640041], [11.902873, 3.051266, 7.002844], [13.214804, 4.5817, 8.821601], [11.897239, 3.059279, 10.636944], [20.489433, 15.646796, 7.003561], [12.552315, 1.145546, 8.824584], [20.488796, 15.639926, 10.641487], [9.249632, 5.343949, 7.003464], [18.509556, 16.02389, 8.82055], [9.246204, 5.340136, 10.611183], [8.587604, 1.90535, 7.005502], [9.921269, 3.429836, 8.810956], [8.596836, 1.910467, 10.630451], [6.610495, 7.63373, 7.00355], [7.926042, 9.158617, 8.824574], [6.60986, 7.626858, 10.641493], [5.949041, 4.19413, 7.002751], [7.259534, 5.724664, 8.814097], [5.954295, 4.19327, 10.638457], [22.46654, 9.918409, 7.005495], [3.971824, 4.581063, 8.821525], [22.475771, 9.923528, 10.63045], [21.807938, 6.487438, 7.006776], [4.630609, 8.010812, 8.82055], [21.803003, 6.489795, 10.637567], [5.28724, 0.764597, 7.004974], [6.605027, 2.287969, 8.821978], [5.286643, 0.760541, 10.643847], [13.879993, 13.356367, 7.0], [15.198056, 14.886343, 8.816687], [13.877121, 13.352336, 10.614225], [2.645677, 3.052962, 7.007104], [11.893654, 13.736678, 8.813781], [2.640377, 3.060328, 10.632968], [11.231985, 15.648108, 7.006536], [3.308065, 1.144196, 8.82416], [11.231553, 15.641361, 10.637814], [26.439597, 14.499428, 7.003136], [18.501573, -0.000512, 8.820942], [26.433983, 14.50198, 10.640892], [7.276601, 11.064339, 7.002836], [8.588528, 12.594778, 8.821592], [7.270969, 11.072354, 10.636941], [14.535523, 0.765683, 7.008475], [23.800225, 11.442915, 8.810953], [14.535725, 0.76148, 10.640037], [23.128569, 13.357012, 7.003462], [24.459633, 14.884732, 8.816187], [23.125142, 13.353196, 10.611186], [9.564809, 10.855142, 18.207546], [7.250327, 12.189564, 16.352537], [7.250398, 9.513818, 14.487211], [14.190334, 10.853793, 18.20611], [11.873151, 12.188841, 16.353219], [11.867268, 9.517258, 14.489292], [18.817391, 10.855245, 18.207498], [16.502977, 12.189855, 16.35267], [16.503183, 9.513668, 14.487229], [23.442953, 10.85394, 18.206036], [21.125849, 12.188802, 16.353256], [21.120015, 9.517454, 14.489671], [7.247819, 6.846915, 18.206638], [4.937479, 8.181245, 16.349699], [4.935899, 5.514781, 14.486236], [11.877872, 6.847686, 18.206718], [9.563929, 8.184698, 16.351973], [9.569704, 5.515218, 14.512426], [16.500497, 6.846973, 18.20653], [14.189999, 8.181272, 16.349769], [14.188619, 5.514649, 14.486682], [21.130496, 6.847573, 18.206788], [18.816452, 8.184467, 16.351976], [18.822113, 5.515406, 14.512696], [4.938456, 2.842184, 18.2075], [2.624041, 4.176816, 16.352637], [2.624251, 1.500608, 14.48723], [9.564019, 2.840876, 18.206035], [7.24689, 4.175746, 16.353227], [7.241083, 1.504392, 14.489668], [14.191079, 2.842077, 18.207552], [11.876615, 4.176527, 16.352537], [11.876672, 1.500758, 14.487213], [18.816607, 2.840734, 18.206112], [16.499377, 4.175809, 16.353247], [16.493538, 1.504199, 14.489297], [11.874227, 14.860033, 18.206529], [0.31106, 0.16821, 16.349796], [9.562346, 13.52771, 14.486685], [16.504225, 14.860634, 18.206791], [4.93752, 0.171401, 16.35198], [14.195842, 13.528469, 14.512689], [21.126753, 14.859978, 18.206637], [9.563751, 0.168197, 16.349681], [18.814832, 13.527843, 14.486237], [25.756804, 14.860746, 18.206717], [14.190201, 0.171653, 16.351971], [23.448638, 13.528284, 14.512426]]}}, "run_times": ["HSE06 bands of a free sheet in our DFT code, on 12×12 k-points (3 atoms): 80 s on 16 vCPUs (Intel Xeon).", "HSE06 bands of a free sheet with spin–orbit coupling in our DFT code, on 12×12 k-points (3 atoms): 552 s on 16 vCPUs (Intel Xeon).", "r²SCAN bands of a free sheet with spin–orbit coupling in our DFT code, on 24×24 k-points (3 atoms): 36 s on 16 vCPUs (Intel Xeon).", "single point in r²SCAN+rVV10, in our DFT code, 2 runs (84 to 132 atoms): 33 to 133 s each on 32 vCPUs (AMD EPYC).", "single point in r²SCAN+rVV10, in our DFT code (48 atoms): 69 s on 16 vCPUs (Intel Xeon)."]}